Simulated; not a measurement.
{"formula": "Ca3Al2Ge2", "space_group": "Immm", "property": "barrier to an atom's migration", "of": {"atom": "Ca", "mechanism": "interstitial", "path": "the easiest"}, "method": {"name": "r²SCAN in a supercell, on paths from nudged elastic bands in the learned potential PET-MAD", "program": "The DFT code, with UPET 0.3.1 and ASE 3.30 for the paths", "known_error": "For self-interstitials in our tests, plain r²SCAN was within 0.06 eV of the measured barrier in four pure metals, and 0.8 eV above it in platinum."}, "notes": ["The barrier is the least energy, above the lowest form of one isolated interstitial, at which the hops that were found join into an endless path. The energy to make the interstitial, its binding to other defects, and zero-point motion are left out.", "The supercell has 63 atoms and repeats every 12.3 Å, with the crystal's lattice held. The interstitial is neutral, since the crystal is a metal.", "The potential's own figures, the hops' lengths and the size corrections come from structures that the learned potential PET-MAD relaxed and DFT didn't. The potential was trained on r²SCAN.", "Each energy has its own size correction, for the strain between the defect and its periodic copies, which the potential finds in a cell of 315 atoms.", "DFT starts each form from the potential's structure, and can relax it into another, so two forms with one energy in DFT may have become the same.", "An element's sites are numbered in the order in which the structure lists them.", "The search follows a limited number of forms and hops, and can miss a lower path.", "Fixed settings of the search for hops, unless a run says otherwise: BFGS relaxes the defect's forms to 0.015 eV/Å or for 150 steps, whichever comes first. Each hop is first relaxed halfway along, in up to 5 of the roomiest ways past the atoms in between. Only hops that may bear on a barrier, and a few more, get a band, by one of those ways. Another way gets one only if its middle lies below that band's top, so a lower way can be missed. A band starts with 5 to 9 images between its ends, and has springs of 1 eV/Å² and the improved tangent. FIRE moves it to 0.3 eV/Å or for 25 steps, and then, with its top image climbing and looser limits for the others, to 0.04 eV/Å or for 80 steps. A band that passes a resting place is split there. A top image that hasn't settled is then moved on its own, by BFGS. A hop is given up if its ends relax to other places, if over 0.12 eV/Å is left on its top image, or if an atom jumps over 2.2 Å between images. In a larger cell BFGS relaxes each form and saddle to 0.01 eV/Å or for 110 steps, with a saddle kept from moving along its unstable mode, or along its band if none is found. It counts as lost there if its fastest atom's distance to one of its 4 nearest neighbours changes by over 0.3 Å. Any band still running 120 minutes into the search is stopped, and so is any relaxation at 180 minutes.", "Fixed settings of the denser bands in PET-MAD: up to 12 hops that still have no saddle, and may decide the easiest path or the barrier that was asked for, get such bands from two starts, and keep the lower. Those have 7 to 35 images between their ends, whatever number the run has set, and springs of 5 eV/Å². FIRE moves them whole for up to 250 steps, and only then do their top images climb, by BFGS. They are given up 220 minutes into the search, and in this potential the search's other two limits on time are 180 minutes longer than usual.", "Fixed settings of DFT's correction of a hop: it takes up to 10 quasi-Newton steps, which start from the potential's force constants and move no atom over 0.2 Å. They end once the next is predicted to change the energy by under 0.02 eV, or 0.06 after the last that is allowed, and that change is added. A saddle whose first forces reach 0.15 eV/Å (rms) is also tested by a step off it, if any step is left."], "structure": {"cell": {"a": 4.107, "b": 4.568, "c": 18.511}, "sites": [["Ca", "2a", 0, 0, 0], ["Ca", "4j", 0.5, 0, 0.1858], ["Al", "4i", 0, 0, 0.4319], ["Ge", "4j", 0.5, 0, 0.3544]], "relaxed_in": "r²SCAN", "starting_structure": "a calculated one from the Materials Project"}, "values": {"barrier_eV": 0.13, "path_crosses_the_crystal": "along a", "hops_calculated_in_DFT": [{"between": "form A and form A", "atoms_move_by_Å": [2.38, 2.38], "saddle_above_the_lowest_form_eV": 0.13}], "energy_above_the_lowest_form_eV": {"form A": 0.0, "form B": 0.02}, "neighbours_of_the_atom_that_moves_farthest": {"at_the_limiting_saddle": "2 Ca at 2.82 to 3.08 Å and 3 Ge at 2.83 to 3.06 Å", "nearest_other_atom_there": "Al at 3.33 Å", "nearest_Ca_when_it_is_on_its_lattice_site": "8 at 3.88 to 4.11 Å"}, "size_correction_in_the_barrier_eV": -0.13, "by_the_learned_potential_alone": {"barrier_eV": 0.16, "energies_along_the_limiting_hop_without_size_correction_eV": [0.0, 0.12, 0.26, 0.28, 0.27, 0.14, 0.0], "limiting_hop_bows_by_Å": 0.2}}, "ground_state": {"method": "r²SCAN", "program": "dft", "energy_above_hull_meV_per_atom": 0, "magnetic_order": "none"}, "notes_on_the_results": {"notes": ["As the potential relaxes it, without DFT, the interstitial can rest in several forms. Form A is at (0.00, 0.00, 0.25), with 4 Ge at 2.80 to 2.94 Å, 4 Ca at 2.89 to 2.94 Å and 1 Al at 3.23 Å. Form B, which is 0.08 eV higher, is a pair of Ca atoms 2.66 Å apart, in place of one on a site of Ca1. Form C, which is 0.67 eV higher, is at (0.50, 0.04, 0.07), with 3 Ca at 2.68 to 2.95 Å, 3 Al at 2.83 to 3.20 Å and 4 Ge at 3.12 to 3.37 Å.", "For the lowest interstitial and the other form, DFT's energy is that of a structure which the potential relaxed and DFT didn't, since DFT's forces on it were already small.", "On the potential's interstitial and saddle, r²SCAN found forces of 0.05 eV/Å (rms). Relaxing the saddle in r²SCAN moved atoms by up to 0.13 Å. That took 1 step for the saddle.", "Of 18 candidate hops, the potential has a finished band for 13. The search dropped 3 of the 18 beforehand, for lying over about 5 eV halfway or for sliding to another resting place. With no correction for the cell's size, it has the limiting hop's top at 0.28 eV. The lowest hops that this calculation left to the potential are one from form A to form B, in which 3 atoms move together, by 2.79, 2.38 and 1.32 Å, with its top at 0.36 eV; one from form A to form B, in which 2 atoms move together, by 3.33 and 1.32 Å, at 0.36 eV; one from form B to form C, in which 2 atoms move together, by 1.81 and 1.32 Å, at 0.73 eV. Those with no finished band include one from form C to form C, in which 2 atoms move, by 2.47 and 2.45 Å, whose roughly relaxed middle lies at 2.09 eV.", "Joining hops into one network in all three directions takes 0.75 eV, by a calculation that rests partly on structures which only the potential relaxed.", "In the supercell the potential has 0.28 eV for the saddle that limits its own easiest path, and on the same structures, with no atom moved, a second potential, PET-OMat, has 0.28 eV."]}, "run_times": {"this_property": ["The learned potential PET-MAD, relaxations and nudged elastic bands for an interstitial's hops, then single points of the smaller cell in PET-OMat (64 atoms, at least 13 paths, minima and saddles relaxed again with 316 atoms): 32 min on 16 vCPUs (AMD EPYC).", "The learned potential PET-MAD, finite-difference Hessian to precondition DFT's steps, 3 runs (64 atoms): 55 to 69 s each on 4 vCPUs (AMD EPYC), summing to 3.2 min.", "r²SCAN single point, 4 runs (64 atoms, 45 k-points): 58 to 79 s each on 16 vCPUs (AMD EPYC), summing to 4.5 min.", "Together these used 10 vCPU-hours."]}}